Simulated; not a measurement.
{"formula": "AgNiAlF6", "space_group": "P-31c", "property": "phonon spectrum", "method": {"name": "harmonic phonons by finite displacements in r²SCAN+U", "program": "The DFT code for the forces and phonopy 4.13 for the interpolation, with our own scripts for the force constants and sums", "known_error": "In our tests of r²SCAN on magnetic insulators, mostly with a U, the highest optical frequency at Γ, without any longitudinal shift, was typically 1% from the measured one and at worst 35% (17 crystals), and the entropy, which lacks the spins' part, up to 22% too low (4)."}, "notes": ["The force constants are from frozen waves at 4 distinct wavevectors, on a superlattice that is at least 10 Å across.", "The LO–TO splitting is from Born charges and ε∞ found by perturbation theory with PBEsol+U, on the crystal as relaxed in PBEsol+U, with a U of 6.2 eV on Ni, so the longitudinal modes and the highest frequency are less sure than the rest.", "The optical frequencies at Γ are without the shift of the longitudinal modes.", "The sums over the modes are given whether or not the crystal survives to each temperature, and leave out anharmonicity, thermal expansion and the spins' part.", "An instability between the calculated wavevectors could be missed, as could a weak one to a uniform strain.", "The Debye temperature is that of a Debye spectrum with the same mean frequency, and can lie far from the usual one, which rests on the sound waves.", "The dispersion's lines are in the reciprocal axes of the conventional cell, and run from Γ up to the wave that doubles the primitive cell. A point with * is interpolated, which is least sure for the lowest branches, and can make a real mode imaginary. At ζ = 0 the longitudinal modes have their shift for that direction.", "The remaining notes are on the crystal's structure and ground state.", "In our tests on five chlorides and bromides, the gap in r²SCAN with a U was up to 1.5 eV too narrow. We have tested no fluoride, whose gap may be several eV too narrow.", "r²SCAN+U can choose the wrong magnetic order, or give one to a crystal that really has none."], "caution": "The crystal's structure or ground state is in some doubt; see the notes after the results.", "structure": {"cell": {"a": 5.107, "c": 10.384}, "sites": [["Ag", "2b", 0, 0, 0], ["Ni", "2c", "1/3", "2/3", 0.25], ["Al", "2d", "2/3", "1/3", 0.25], ["F", "12i", 0.0284, 0.385, 0.6517]], "relaxed_in": "r²SCAN+U (U = 2.4 eV on Ni)", "starting_structure": "a calculated one from the Alexandria database"}, "values": {"has_imaginary_modes": false, "highest_frequency_cm-1": 653, "optical_frequencies_at_gamma_cm-1": [51, 51, 72, 72, 81, 92, 92, 96, 114, 148, 148, 154, 154, 159, 165, 238, 242, 245, 245, 248, 248, 250, 254, 319, 319, 325, 325, 354, 354, 357, 357, 377, 377, 386, 386, 424, 433, 433, 438, 438, 438, 462, 463, 535, 537, 566, 573, 573, 576, 576, 646], "highest_longitudinal_frequency_at_gamma_cm-1": 653, "frequencies_at_zone_boundary_cm-1": {"A": [30, 30, 30, 30, 55, 55, 85, 85, 85, 85, 117, 117, 151, 151, 151, 151, 162, 162, 240, 240, 246, 246, 246, 246, 254, 254, 322, 322, 322, 322, 355, 355, 355, 355, 381, 381, 381, 381, 435, 435, 435, 435, 438, 438, 463, 463, 536, 536, 575, 575, 575, 575, 646, 646], "M": [42, 52, 56, 59, 74, 78, 89, 89, 93, 98, 101, 126, 148, 150, 175, 180, 193, 200, 215, 219, 219, 223, 223, 224, 247, 253, 291, 293, 325, 327, 361, 364, 379, 382, 391, 394, 401, 405, 409, 413, 443, 444, 447, 456, 479, 483, 535, 538, 553, 560, 585, 587, 620, 644], "L": [53, 53, 58, 58, 66, 66, 91, 91, 95, 95, 117, 117, 149, 149, 178, 178, 197, 197, 217, 217, 222, 222, 223, 223, 250, 250, 292, 292, 326, 326, 362, 362, 381, 381, 391, 391, 403, 403, 412, 412, 438, 438, 459, 459, 481, 481, 536, 536, 555, 555, 585, 585, 633, 633]}, "dispersion_cm-1": {"(ζ, 0, 0)": {"ζ = 0": [0, 0, 0, 51, 51, 71, 72, 81, 92, 96, 105, 114, 148, 149, 154, 154, 159, 165, 238, 242, 245, 248, 248, 250, 254, 255, 319, 319, 325, 337, 354, 354, 357, 357, 377, 377, 386, 387, 424, 433, 433, 438, 438, 462, 463, 479, 535, 537, 566, 573, 573, 576, 646, 653], "ζ = 1/4*": [31, 45, 49, 58, 70, 77, 83, 86, 91, 92, 122, 131, 137, 141, 154, 159, 166, 170, 221, 223, 227, 229, 256, 258, 263, 265, 301, 307, 316, 320, 359, 361, 372, 374, 381, 384, 390, 395, 418, 428, 433, 439, 448, 459, 475, 480, 535, 537, 558, 578, 581, 598, 606, 650], "ζ = 1/2": [42, 52, 56, 59, 74, 78, 89, 89, 93, 98, 101, 126, 148, 150, 175, 180, 193, 200, 215, 219, 219, 223, 223, 224, 247, 253, 291, 293, 325, 327, 361, 364, 379, 382, 391, 394, 401, 405, 409, 413, 443, 444, 447, 456, 479, 483, 535, 538, 553, 560, 585, 587, 620, 644]}, "(ζ, ζ, 0)": {"ζ = 0": [0, 0, 0, 51, 51, 71, 72, 81, 92, 96, 105, 114, 148, 149, 154, 154, 159, 165, 238, 242, 245, 248, 248, 250, 254, 255, 319, 319, 325, 337, 354, 354, 357, 357, 377, 377, 386, 387, 424, 433, 433, 438, 438, 462, 463, 479, 535, 537, 566, 573, 573, 576, 646, 653], "ζ = 1/3*": [62, 62, 65, 65, 88, 88, 91, 93, 93, 93, 119, 122, 145, 150, 170, 170, 180, 180, 199, 199, 218, 218, 246, 248, 257, 257, 295, 296, 315, 315, 367, 369, 377, 377, 391, 391, 404, 404, 405, 416, 441, 441, 449, 463, 482, 482, 535, 535, 553, 553, 602, 609, 609, 624], "ζ = 1/2": [42, 52, 56, 59, 74, 78, 89, 89, 93, 98, 101, 126, 148, 150, 175, 180, 193, 200, 215, 219, 219, 223, 223, 224, 247, 253, 291, 293, 325, 327, 361, 364, 379, 382, 391, 394, 401, 405, 409, 413, 443, 444, 447, 456, 479, 483, 535, 538, 553, 560, 585, 587, 620, 644]}, "(0, 0, ζ)": {"ζ = 0": [0, 0, 0, 51, 51, 71, 71, 81, 92, 92, 114, 117, 148, 148, 154, 154, 159, 165, 238, 242, 245, 245, 248, 248, 254, 255, 319, 319, 325, 325, 354, 354, 357, 357, 377, 377, 386, 386, 433, 433, 438, 438, 438, 438, 462, 463, 535, 537, 573, 573, 576, 576, 641, 646], "ζ = 1/4*": [15, 15, 29, 44, 44, 74, 77, 77, 90, 90, 116, 117, 149, 149, 153, 153, 160, 164, 239, 241, 245, 245, 247, 247, 254, 255, 320, 320, 324, 324, 355, 355, 356, 356, 378, 378, 385, 385, 434, 434, 437, 437, 438, 438, 462, 463, 535, 536, 574, 574, 576, 576, 643, 647], "ζ = 1/2": [30, 30, 30, 30, 55, 55, 85, 85, 85, 85, 117, 117, 151, 151, 151, 151, 162, 162, 240, 240, 246, 246, 246, 246, 254, 254, 322, 322, 322, 322, 355, 355, 355, 355, 381, 381, 381, 381, 435, 435, 435, 435, 438, 438, 463, 463, 536, 536, 575, 575, 575, 575, 646, 646]}}, "density_of_states": {"bin_width_cm-1": 40, "percent_of_modes": [1, 10, 9, 7, 6, 9, 6, 6, 2, 13, 7, 7, 2, 5, 5, 3, 1]}, "mean_frequency_cm-1": 302, "mean_frequency_by_element_cm-1": {"Ag": 83, "Ni": 233, "Al": 453, "F": 325}, "debye_temperature_of_the_mean_frequency_K": 580, "widest_gap_cm-1": 52, "branch_groups": [{"branches": 26, "range_cm-1": [0, 271], "kinetic_energy_percent": {"F": 56, "Ag": 23, "Ni": 16}}, {"branches": 4, "range_cm-1": [290, 337], "kinetic_energy_percent": {"F": 73, "Ni": 16, "Al": 10}}, {"branches": 16, "range_cm-1": [354, 483], "kinetic_energy_percent": {"F": 88}}, {"branches": 2, "range_cm-1": [535, 538], "kinetic_energy_percent": {"F": 98}}, {"branches": 6, "range_cm-1": [551, 653], "kinetic_energy_percent": {"Al": 58, "F": 40}}], "zero_point_energy_meV_per_atom": 56.2, "vibrational_free_energy_meV_per_atom": {"50 K": 56, "100 K": 53, "200 K": 41, "298 K": 20, "600 K": -80, "1000 K": -271}, "vibrational_entropy_J_per_K_mol_atoms": {"50 K": 2.6, "100 K": 7.3, "200 K": 16.3, "298 K": 23.8, "600 K": 39.3, "1000 K": 51.6}, "isochoric_heat_capacity_J_per_K_mol_atoms": {"50 K": 4.5, "100 K": 9.5, "200 K": 16.8, "298 K": 20.3, "600 K": 23.6, "1000 K": 24.4}, "isochoric_specific_heat_at_298_K_J_per_g_K": 0.595, "mean_on_site_force_constant_N_per_m": {"Ag": 53, "Ni": 245, "Al": 383, "F": 143}, "rms_displacement_along_one_axis_at_298_K_Å": {"Ag": 0.122, "Ni": 0.102, "Al": 0.1, "F": 0.124}, "rms_displacement_along_one_axis_at_0_K_Å": {"Ag": 0.047, "Ni": 0.044, "Al": 0.048, "F": 0.063}, "rms_displacement_by_axis_at_298_K_Å": {"Ag": {"c": 0.104, "perpendicular to c": 0.13}, "Ni": {"c": 0.123, "perpendicular to c": 0.089}, "Al": {"c": 0.118, "perpendicular to c": 0.09}, "F": {"c": 0.138, "perpendicular to c": 0.117}}}, "ground_state": {"method": "r²SCAN+U", "program": "dft", "energy_above_hull_meV_per_atom": 36, "magnetic_order": "ferromagnetic", "kind_of_order_is_decided_in_this_method": false}, "notes_on_the_results": {"notes": ["The zone's boundary is listed only where a wave doubles the cell. The softest mode there has 40% of its kinetic energy on F, 30% on Ag and 21% on Ni, and moves the atoms mostly perpendicular to c.", "The forces are those of its calculated ferromagnetic order at 0 K.", "The remaining notes are on the crystal's structure and ground state.", "The magnetic order is undecided, since the lowest states are too close to rank with confidence."]}, "run_times": {"this_property": ["r²SCAN+U single point (18 atoms, 96 k-points, spin-polarised): 29 s on 4 vCPUs (AMD EPYC).", "r²SCAN+U single point, 47 runs (spin-polarised): from 22 s (18 atoms, 96 k-points) to 1.7 min (36 atoms, 48 k-points) on 16 vCPUs, summing to 39 min.", "PBEsol+U single point, 2 runs (18 atoms, spin-polarised): 9 s (48 k-points) and 26 s (256 k-points) on 4 vCPUs (AMD EPYC).", "PBEsol+U relaxation (18 atoms, 48 k-points, spin-polarised, 5 steps): 16 s on 4 vCPUs (AMD EPYC).", "PBEsol+U single point with band energies, 2 runs (18 atoms, 256 k-points, spin-polarised): 13 s (bands at 35 k-points) and 14 s (bands at 33 k-points) on 16 vCPUs (AMD EPYC).", "PBEsol+U DFPT permittivity and Born charges with their ground state (18 atoms, 75 k-points, further k-points of its own for the field's response, spin-polarised): 36 s on 16 vCPUs (AMD EPYC).", "phonopy, phonon spectrum and thermal properties from given force constants (18 atoms): 6 s on 4 vCPUs (AMD EPYC).", "phonopy, phonon density of states from given force constants (18 atoms): 4 s on 4 vCPUs (AMD EPYC).", "phonopy, phonon dispersion from given force constants (18 atoms): 3 s on 4 vCPUs (AMD EPYC).", "Together these used 11 vCPU-hours."]}}